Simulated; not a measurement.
{"formula": "LaMg4Ir", "space_group": "Pmma", "property": "Mössbauer parameters", "of": {"nucleus": "193Ir"}, "method": {"name": "r²SCAN", "program": "dft", "known_error": "These runs use's own PAW data, which differ from the ground state's."}, "notes": ["Spin–orbit coupling is left out, which can move the gradients at and beside Ir. In our tests it moved some heavy elements' by next to nothing, and Bi's in Bi₂Se₃ by over half."], "structure": {"cell": {"a": 8.454, "b": 4.419, "c": 7.502}, "sites": [["La", "2e", 0.25, 0, 0.4158], ["Mg", "2a", 0, 0, 0], ["Mg", "2f", 0.25, 0.5, 0.0337], ["Mg", "4j", 0.0661, 0.5, 0.7062], ["Ir", "2e", 0.25, 0, 0.7815]], "relaxed_in": "r²SCAN", "starting_structure": "a calculated one from the Alexandria database"}, "values": {"sites": {"Ir": {"isomer_shift_mm_per_s": 1.34, "quadrupole_splitting_mm_per_s": 3.59, "Vzz_1e21_V_per_m2": 22.5, "asymmetry": 0.46, "Vzz_axis": "along c (towards a neighbouring La)"}}}, "ground_state": {"method": "r²SCAN", "program": "dft", "energy_above_hull_meV_per_atom": 9, "magnetic_order": "none"}, "notes_on_the_results": {"notes": ["The parameters are for atoms at rest. Velocities are for the γ ray of 73 keV. The splitting has the sign of eQVzz, for the ground level's tabulated quadrupole moment Q of +751 mb (Stone, IAEA, INDC(NDS)-0833, 2021).", "By Löwdin's projections in the DFT code, Ir's d orbitals hold 8.62 electrons, and dxy + dx²−y² − (dxz + dyz)/2 − dz² is +0.13, with z along the axis of Vzz. These counts move charge from anions to cations, so they compare only between sites with like neighbours, and to about 0.03 electron. A positive imbalance makes Vzz more positive, but uneven p orbitals, which aren't counted, often outweigh it.", "The isomer shift is against Ir metal, from the density at the nucleus by a straight line that is fitted to the measured shifts of 7 sites. So few sites make the known error itself unsure, and five of them are complex ions, which we calculated in salts of our own choice."]}, "run_times": {"this_property": ["r²SCAN single point with electric field gradients (12 atoms, 672 k-points): 1.9 min on 4 vCPUs (Intel Xeon).", "r²SCAN single point with electric field gradients on a coarser k-mesh as a check (12 atoms, 320 k-points): 36 s on 4 vCPUs (Intel Xeon).", "r²SCAN single point (12 atoms, 320 k-points): 11 s on 16 vCPUs (AMD EPYC).", "Together these used 13 vCPU-minutes."]}}